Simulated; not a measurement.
{"material": "Ge/Si₀.₅Ge₀.₅ on Ge(110)", "family": "junctions of silicon, germanium and tin", "design": {"substrate": "Ge", "face": "110", "first": "Ge", "second": "Si0.5Ge0.5"}, "junction": "Ge/Si₀.₅Ge₀.₅ on Ge(110)", "substrate": "Ge", "face": "110", "method": "VASP. Each layer is strained to the substrate's lattice and relaxed in r²SCAN+rVV10. Its band edges are HSE06's, plus the shift that spin–orbit coupling gives the valence edge in r²SCAN. A superlattice of the two, relaxed in r²SCAN, lines them up. An alloy's conduction edge is the centre of its lowest unfolded valley. Its valence edge comes from the centre of its cell's three top levels, split again by the standard three-band formula, with its parents' calculated splitting under this strain and the cell's own strength of spin–orbit coupling.", "check_against_measurements": {"summary": "Against 19 measured junctions on (001), the barrier for holes missed by 0.10 eV on average, which passed narrowly. Most were measured by only one laboratory each, 17 have pure silicon as one side, and only three differ in tin, by up to 10%. The four barriers for electrons all join silicon to alloys with at most 35% germanium, so those in germanium-rich or tin alloys are unchecked, as are junctions of germanium with its tin alloys, the (110) face and the gaps.", "properties": {"barrier for holes": {"bar": "met", "least_change_taken_as_resolved": "0.2 eV"}, "barrier for electrons": {"bar": "missed, with only four measured junctions against the six needed, though those were 0.05 eV off on average", "least_change_taken_as_resolved": "0.2 eV"}}}, "limits": "The atoms are at rest and the interfaces abrupt. Each layer is taken as coherent and uniform, whether or not it could be grown so. This method's gaps are mostly too small, by up to about 0.3 eV in cubic III–V compounds, 0.5 in cubic II–VI ones and 0.9 in ZnO, so it can close a narrow gap that is really open. Against the centre of the top levels in cells of 256 atoms, in r²SCAN without spin–orbit coupling, an alloy's valence edge was mostly within 0.04 eV, but up to 0.12 too low in alloys of very unlike anions, whose highest, partly localised level lay up to 0.18 above it. The small cell also mixes the valleys, so the conduction edge can lie 0.3 eV above the cell's lowest level, and is then uncertain by about 0.1.", "definition": "A barrier is the step in energy that a carrier meets in passing from the first layer into the second, as the mean of the superlattice's two interfaces. For electrons it is the second layer's conduction edge less the first's, and for holes the first layer's valence edge less the second's.", "barriers_eV": {"HSE06": {"electrons": -0.137, "holes": 0.239}, "HSE06 with spin–orbit coupling": {"electrons": -0.137, "holes": 0.314}}, "alignment_as_calculated": "of type II, with electrons in the second layer and holes in the first, whose edges lie 0.58 eV apart, though its smaller barrier is near enough to zero for the method's error to change the type", "first_layer": {"material": "Ge", "cell": "four atoms", "unstrained_a_by_Vegards_law_A": 5.65, "mean_strain_in_plane_percent": 0.0, "strain_along_growth_axis_percent": -0.0, "mean_tensile_stress_in_plane_GPa": -0.1, "mean_bond_lengths_A": {"Ge–Ge": 2.447}, "band_gap_eV": {"HSE06": 0.812, "HSE06 with spin–orbit coupling": 0.716}, "HSE06_valleys_above_conduction_edge_eV": {"L": [-0.0, -0.0, 0.0, 0.0], "Γ": [0.09], "Δ": [0.24, 0.24, 0.24], "X": [0.44, 0.44, 0.44]}, "r2SCAN_splitting_of_top_two_valence_bands_eV": 0.0, "structure_before_relaxing": {"cell_A": [[3.995, 0.0, 0.0], [0.0, 5.65, 0.0], [0.0, 0.0, 3.995]], "symbols": ["Ge", "Ge", "Ge", "Ge"], "positions_A": [[0.0, 0.0, 0.999], [0.0, 1.412, 2.996], [1.998, 2.825, 2.996], [1.998, 4.238, 0.999]]}, "structure_after_relaxing": {"cell_A": [[3.995, 0.0, 0.0], [0.0, 5.65, 0.0], [0.0, 0.0, 3.995]], "symbols": ["Ge", "Ge", "Ge", "Ge"], "positions_A": [[0.0, 0.0, 0.999], [0.0, 1.412, 2.996], [1.998, 2.825, 2.996], [1.998, 4.238, 0.999]]}}, "second_layer": {"material": "Si0.5Ge0.5", "cell": "one special quasirandom structure of 32 atoms", "unstrained_a_by_Vegards_law_A": 5.541, "mean_strain_in_plane_percent": 1.97, "strain_along_growth_axis_percent": -1.02, "mean_tensile_stress_in_plane_GPa": 4.0, "mean_bond_lengths_A": {"Ge–Ge": 2.465, "Si–Ge": 2.422, "Si–Si": 2.383}, "band_gap_eV": {"HSE06": 0.914, "HSE06 with spin–orbit coupling": 0.893}, "HSE06_valleys_above_conduction_edge_eV": {"Δ": [0.0, 0.0, 0.04], "X": [0.15, 0.15, 0.04], "L": [0.13, 0.13, 0.42, 0.42], "Γ": [1.02]}, "splitting_of_top_two_valence_bands_from_its_parents_under_this_strain_eV": 0.202, "small_cells_own_highest_level_above_the_valence_edge_eV": 0.019, "structure_before_relaxing": {"cell_A": [[7.99, 0.0, 0.0], [0.0, 11.3, 0.0], [0.0, 0.0, 7.745]], "symbols": ["Ge", "Si", "Ge", "Ge", "Ge", "Si", "Si", "Si", "Ge", "Ge", "Si", "Ge", "Ge", "Ge", "Ge", "Si", "Si", "Si", "Si", "Ge", "Si", "Si", "Ge", "Si", "Si", "Ge", "Ge", "Ge", "Si", "Ge", "Si", "Si"], "positions_A": [[0.0, 0.0, 0.968], [0.0, 1.412, 2.904], [1.998, 2.825, 2.904], [1.998, 4.238, 0.968], [0.0, 0.0, 4.841], [0.0, 1.412, 6.777], [1.998, 2.825, 6.777], [1.998, 4.238, 4.841], [0.0, 5.65, 0.968], [0.0, 7.062, 2.904], [1.998, 8.475, 2.904], [1.998, 9.888, 0.968], [0.0, 5.65, 4.841], [0.0, 7.062, 6.777], [1.998, 8.475, 6.777], [1.998, 9.888, 4.841], [3.995, 0.0, 0.968], [3.995, 1.412, 2.904], [5.993, 2.825, 2.904], [5.993, 4.238, 0.968], [3.995, 0.0, 4.841], [3.995, 1.412, 6.777], [5.993, 2.825, 6.777], [5.993, 4.238, 4.841], [3.995, 5.65, 0.968], [3.995, 7.062, 2.904], [5.993, 8.475, 2.904], [5.993, 9.888, 0.968], [3.995, 5.65, 4.841], [3.995, 7.062, 6.777], [5.993, 8.475, 6.777], [5.993, 9.888, 4.841]]}, "structure_after_relaxing": {"cell_A": [[7.99, 0.0, 0.0], [0.0, 11.3, 0.0], [0.0, 0.0, 7.756]], "symbols": ["Ge", "Si", "Ge", "Ge", "Ge", "Si", "Si", "Si", "Ge", "Ge", "Si", "Ge", "Ge", "Ge", "Ge", "Si", "Si", "Si", "Si", "Ge", "Si", "Si", "Ge", "Si", "Si", "Ge", "Ge", "Ge", "Si", "Ge", "Si", "Si"], "positions_A": [[0.0, 0.049, 0.969], [-0.029, 1.448, 2.926], [2.013, 2.787, 2.939], [2.029, 4.226, 0.938], [0.0, -0.012, 4.847], [0.029, 1.448, 6.769], [2.012, 2.79, 6.755], [2.029, 4.222, 4.875], [-0.0, 5.644, 0.969], [0.032, 7.102, 2.928], [2.015, 8.494, 2.939], [2.029, 9.922, 1.001], [-0.0, 5.583, 4.847], [-0.032, 7.102, 6.767], [2.015, 8.492, 6.756], [2.029, 9.917, 4.819], [3.995, 0.045, 0.969], [4.025, 1.395, 2.924], [5.978, 2.79, 2.94], [5.961, 4.226, 1.0], [3.995, -0.011, 4.847], [3.965, 1.395, 6.771], [5.977, 2.787, 6.756], [5.962, 4.222, 4.82], [3.995, 5.642, 0.969], [3.963, 7.043, 2.925], [5.975, 8.492, 2.939], [5.961, 9.922, 0.938], [3.995, 5.585, 4.847], [4.027, 7.043, 6.77], [5.975, 8.494, 6.755], [5.962, 9.917, 4.876]]}}, "superlattice_before_relaxing": {"cell_A": [[7.99, 0.0, 0.0], [0.0, 11.3, 0.0], [0.0, 0.0, 31.492]], "symbols": ["Ge", "Ge", "Ge", "Ge", "Ge", "Ge", "Ge", "Ge", "Ge", "Ge", "Ge", "Ge", "Ge", "Ge", "Ge", "Ge", "Ge", "Ge", "Ge", "Ge", "Ge", "Ge", "Ge", "Ge", "Ge", "Ge", "Ge", "Ge", "Ge", "Ge", "Ge", "Ge", "Ge", "Ge", "Ge", "Ge", "Ge", "Ge", "Ge", "Ge", "Ge", "Ge", "Ge", "Ge", "Ge", "Ge", "Ge", "Ge", "Ge", "Ge", "Ge", "Ge", "Ge", "Ge", "Ge", "Ge", "Ge", "Ge", "Ge", "Ge", "Ge", "Ge", "Ge", "Ge", "Ge", "Si", "Ge", "Ge", "Ge", "Si", "Si", "Si", "Ge", "Ge", "Si", "Ge", "Ge", "Ge", "Ge", "Si", "Si", "Si", "Si", "Ge", "Si", "Si", "Ge", "Si", "Si", "Ge", "Ge", "Ge", "Si", "Ge", "Si", "Si", "Ge", "Si", "Ge", "Ge", "Ge", "Si", "Si", "Si", "Ge", "Ge", "Si", "Ge", "Ge", "Ge", "Ge", "Si", "Si", "Si", "Si", "Ge", "Si", "Si", "Ge", "Si", "Si", "Ge", "Ge", "Ge", "Si", "Ge", "Si", "Si"], "positions_A": [[7.99, 0.0, 0.999], [7.99, 1.412, 2.996], [1.998, 2.825, 2.996], [1.998, 4.238, 0.999], [7.99, 0.0, 4.994], [7.99, 1.412, 6.992], [1.998, 2.825, 6.992], [1.998, 4.238, 4.994], [7.99, 0.0, 8.989], [7.99, 1.412, 10.987], [1.998, 2.825, 10.987], [1.998, 4.238, 8.989], [7.99, 0.0, 12.984], [7.99, 1.412, 14.982], [1.998, 2.825, 14.982], [1.998, 4.238, 12.984], [7.99, 5.65, 0.999], [7.99, 7.062, 2.996], [1.998, 8.475, 2.996], [1.998, 9.888, 0.999], [7.99, 5.65, 4.994], [7.99, 7.062, 6.992], [1.998, 8.475, 6.992], [1.998, 9.888, 4.994], [7.99, 5.65, 8.989], [7.99, 7.062, 10.987], [1.998, 8.475, 10.987], [1.998, 9.888, 8.989], [7.99, 5.65, 12.984], [7.99, 7.062, 14.982], [1.998, 8.475, 14.982], [1.998, 9.888, 12.984], [3.995, 0.0, 0.999], [3.995, 1.412, 2.996], [5.993, 2.825, 2.996], [5.993, 4.238, 0.999], [3.995, 0.0, 4.994], [3.995, 1.412, 6.992], [5.993, 2.825, 6.992], [5.993, 4.238, 4.994], [3.995, 0.0, 8.989], [3.995, 1.412, 10.987], [5.993, 2.825, 10.987], [5.993, 4.238, 8.989], [3.995, 0.0, 12.984], [3.995, 1.412, 14.982], [5.993, 2.825, 14.982], [5.993, 4.238, 12.984], [3.995, 5.65, 0.999], [3.995, 7.062, 2.996], [5.993, 8.475, 2.996], [5.993, 9.888, 0.999], [3.995, 5.65, 4.994], [3.995, 7.062, 6.992], [5.993, 8.475, 6.992], [5.993, 9.888, 4.994], [3.995, 5.65, 8.989], [3.995, 7.062, 10.987], [5.993, 8.475, 10.987], [5.993, 9.888, 8.989], [3.995, 5.65, 12.984], [3.995, 7.062, 14.982], [5.993, 8.475, 14.982], [5.993, 9.888, 12.984], [0.0, 0.049, 16.95], [7.962, 1.448, 18.907], [2.013, 2.787, 18.919], [2.029, 4.226, 16.919], [0.0, 11.288, 20.828], [0.029, 1.448, 22.749], [2.012, 2.79, 22.736], [2.029, 4.222, 20.856], [7.99, 5.644, 16.95], [0.032, 7.102, 18.908], [2.015, 8.494, 18.92], [2.029, 9.922, 16.981], [0.0, 5.583, 20.828], [7.959, 7.102, 22.748], [2.015, 8.492, 22.737], [2.029, 9.917, 20.8], [3.995, 0.045, 16.95], [4.025, 1.395, 18.904], [5.978, 2.79, 18.92], [5.961, 4.226, 16.981], [3.995, 11.289, 20.828], [3.965, 1.395, 22.752], [5.977, 2.787, 22.737], [5.962, 4.222, 20.8], [3.995, 5.642, 16.95], [3.963, 7.043, 18.906], [5.975, 8.492, 18.919], [5.961, 9.922, 16.919], [3.995, 5.585, 20.828], [4.027, 7.043, 22.75], [5.975, 8.494, 22.736], [5.962, 9.917, 20.856], [0.0, 0.049, 24.706], [7.962, 1.448, 26.663], [2.013, 2.787, 26.675], [2.029, 4.226, 24.675], [0.0, 11.288, 28.584], [0.029, 1.448, 30.505], [2.012, 2.79, 30.491], [2.029, 4.222, 28.612], [7.99, 5.644, 24.706], [0.032, 7.102, 26.664], [2.015, 8.494, 26.676], [2.029, 9.922, 24.737], [0.0, 5.583, 28.584], [7.959, 7.102, 30.504], [2.015, 8.492, 30.493], [2.029, 9.917, 28.556], [3.995, 0.045, 24.706], [4.025, 1.395, 26.66], [5.978, 2.79, 26.676], [5.961, 4.226, 24.737], [3.995, 11.289, 28.584], [3.965, 1.395, 30.507], [5.977, 2.787, 30.493], [5.962, 4.222, 28.556], [3.995, 5.642, 24.706], [3.963, 7.043, 26.661], [5.975, 8.492, 26.675], [5.961, 9.922, 24.675], [3.995, 5.585, 28.584], [4.027, 7.043, 30.506], [5.975, 8.494, 30.492], [5.962, 9.917, 28.612]]}, "superlattice_after_relaxing": {"cell_A": [[7.99, 0.0, 0.0], [0.0, 11.3, 0.0], [0.0, 0.0, 31.492]], "symbols": ["Ge", "Ge", "Ge", "Ge", "Ge", "Ge", "Ge", "Ge", "Ge", "Ge", "Ge", "Ge", "Ge", "Ge", "Ge", "Ge", "Ge", "Ge", "Ge", "Ge", "Ge", "Ge", "Ge", "Ge", "Ge", "Ge", "Ge", "Ge", "Ge", "Ge", "Ge", "Ge", "Ge", "Ge", "Ge", "Ge", "Ge", "Ge", "Ge", "Ge", "Ge", "Ge", "Ge", "Ge", "Ge", "Ge", "Ge", "Ge", "Ge", "Ge", "Ge", "Ge", "Ge", "Ge", "Ge", "Ge", "Ge", "Ge", "Ge", "Ge", "Ge", "Ge", "Ge", "Ge", "Ge", "Si", "Ge", "Ge", "Ge", "Si", "Si", "Si", "Ge", "Ge", "Si", "Ge", "Ge", "Ge", "Ge", "Si", "Si", "Si", "Si", "Ge", "Si", "Si", "Ge", "Si", "Si", "Ge", "Ge", "Ge", "Si", "Ge", "Si", "Si", "Ge", "Si", "Ge", "Ge", "Ge", "Si", "Si", "Si", "Ge", "Ge", "Si", "Ge", "Ge", "Ge", "Ge", "Si", "Si", "Si", "Si", "Ge", "Si", "Si", "Ge", "Si", "Si", "Ge", "Ge", "Ge", "Si", "Ge", "Si", "Si"], "positions_A": [[7.991, 0.024, 0.959], [7.99, 1.407, 2.982], [1.996, 2.827, 2.978], [1.999, 4.21, 0.956], [7.991, -0.001, 4.982], [7.99, 1.413, 6.98], [1.998, 2.827, 6.977], [1.998, 4.24, 4.978], [7.99, 0.003, 8.981], [7.991, 1.41, 10.984], [1.997, 2.827, 10.978], [1.998, 4.237, 8.978], [7.99, 0.0, 12.986], [7.991, 1.422, 14.98], [2.007, 2.828, 14.971], [2.0, 4.24, 12.975], [7.99, 5.645, 0.993], [7.991, 7.058, 2.989], [1.996, 8.481, 2.981], [2.0, 9.898, 0.984], [7.99, 5.655, 4.99], [7.99, 7.065, 6.987], [1.998, 8.477, 6.986], [1.998, 9.886, 4.985], [7.99, 5.65, 8.981], [7.99, 7.062, 10.977], [1.997, 8.477, 10.984], [1.998, 9.89, 8.985], [7.99, 5.657, 12.977], [7.989, 7.073, 14.973], [2.007, 8.484, 14.997], [2.0, 9.883, 12.988], [3.994, 0.023, 0.954], [3.996, 1.413, 2.975], [5.995, 2.825, 2.993], [5.991, 4.222, 0.988], [3.995, 0.0, 4.977], [3.995, 1.412, 6.98], [5.992, 2.827, 6.985], [5.993, 4.24, 4.988], [3.995, 0.004, 8.985], [3.995, 1.413, 10.991], [5.993, 2.826, 10.986], [5.992, 4.236, 8.985], [3.995, -0.0, 12.993], [3.994, 1.393, 15.011], [5.984, 2.83, 14.986], [5.991, 4.239, 12.984], [3.995, 5.643, 0.989], [3.994, 7.063, 2.982], [5.994, 8.483, 2.967], [5.991, 9.887, 0.952], [3.995, 5.655, 4.985], [3.995, 7.063, 6.986], [5.992, 8.477, 6.979], [5.993, 9.885, 4.975], [3.995, 5.651, 8.985], [3.996, 7.065, 10.984], [5.993, 8.478, 10.976], [5.992, 9.89, 8.978], [3.995, 5.656, 12.984], [3.997, 7.042, 15.005], [5.983, 8.483, 14.983], [5.99, 9.884, 12.978], [-0.001, 0.027, 16.99], [7.962, 1.453, 18.921], [2.014, 2.784, 18.936], [2.028, 4.251, 16.961], [-0.0, 11.29, 20.84], [0.029, 1.447, 22.76], [2.012, 2.786, 22.749], [2.029, 4.217, 20.871], [7.991, 5.647, 16.955], [0.031, 7.107, 18.914], [2.016, 8.49, 18.935], [2.029, 9.914, 16.997], [0.0, 5.578, 20.831], [7.958, 7.1, 22.753], [2.014, 8.491, 22.742], [2.029, 9.92, 20.809], [3.996, 0.025, 16.994], [4.024, 1.394, 18.925], [5.976, 2.787, 18.925], [5.962, 4.239, 16.993], [3.995, 11.29, 20.844], [3.965, 1.394, 22.762], [5.978, 2.785, 22.743], [5.961, 4.217, 20.806], [3.995, 5.646, 16.961], [3.963, 7.042, 18.919], [5.973, 8.486, 18.947], [5.962, 9.927, 16.965], [3.995, 5.579, 20.836], [4.028, 7.041, 22.755], [5.975, 8.493, 22.748], [5.961, 9.921, 20.873], [-0.0, 0.047, 24.714], [7.961, 1.449, 26.667], [2.014, 2.785, 26.684], [2.03, 4.225, 24.685], [-0.0, 11.289, 28.583], [0.028, 1.44, 30.507], [2.005, 2.784, 30.5], [2.027, 4.218, 28.622], [7.99, 5.644, 24.714], [0.033, 7.103, 26.674], [2.016, 8.494, 26.68], [2.03, 9.921, 24.741], [0.0, 5.576, 28.592], [7.96, 7.094, 30.513], [2.008, 8.484, 30.478], [2.028, 9.923, 28.554], [3.995, 0.043, 24.71], [4.025, 1.393, 26.658], [5.977, 2.786, 26.678], [5.961, 4.225, 24.742], [3.995, 11.291, 28.577], [3.966, 1.412, 30.48], [5.984, 2.782, 30.489], [5.963, 4.219, 28.556], [3.995, 5.639, 24.71], [3.962, 7.039, 26.665], [5.975, 8.49, 26.686], [5.96, 9.921, 24.686], [3.995, 5.578, 28.585], [4.027, 7.061, 30.484], [5.983, 8.488, 30.49], [5.963, 9.922, 28.619]]}, "run_times": ["r²SCAN+rVV10 relaxation of a strained layer in VASP, 2 runs (4 to 32 atoms): 65 to 924 s each on 16 vCPUs (Intel Xeon).", "r²SCAN and HSE06 levels of a strained layer in VASP, 2 runs (4 to 32 atoms): 246 to 1,783 s each on 16 vCPUs (Intel Xeon).", "r²SCAN levels of a strained layer, without and with spin–orbit coupling, in VASP, 2 runs (4 to 32 atoms): 62 to 646 s each on 16 vCPUs (AMD EPYC, Intel Xeon).", "r²SCAN relaxation of the superlattice in VASP (128 atoms): 1,390 s on 60 vCPUs (Intel Xeon)."]}